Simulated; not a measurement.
{"formula": "RbCuInF6", "space_group": "Imma", "property": "electric field gradients and quadrupole couplings", "method": {"name": "r²SCAN+U (U = 3 eV on Cu)", "program": "dft", "known_error": "In our tests on 74 crystals, none a known magnet or with a U, 83 quadrupole couplings lay typically 10% from the measured ones, but small ones can be far off, and in four salts with nearly degenerate d orbitals Fe's Mössbauer splittings were mostly 1.6 to 3 times too large."}, "notes": ["The gradients are for atoms at rest. Vzz is the tensor's principal value of largest size. A coupling is the size of eQVzz/h, for the isotope's tabulated quadrupole moment Q (Stone, IAEA, INDC(NDS)-0833, 2021). A site's number counts its element's sites in the structure's order.", "Spin–orbit coupling is left out, which can move the gradients at and beside In. In our tests it moved some heavy elements' by next to nothing, and Bi's in Bi₂Se₃ by over half.", "The gradients are those of the magnetic state, whose order, uneven filling of the orbitals or slight distortion can give a site a gradient or an asymmetry that the structure's symmetry forbids. Where it makes a site's atoms differ, the largest is given. An NQR line leaves out the hyperfine field of that order, which would split it.", "The remaining notes are on the crystal's structure and ground state.", "In our tests on five chlorides and bromides, the gap in r²SCAN with a U was up to 1.5 eV too narrow. We have tested no fluoride, whose gap may be several eV too narrow.", "r²SCAN+U can choose the wrong magnetic order, or give one to a crystal that really has none."], "caution": "Some of these results are doubtful; see the notes after them.", "structure": {"cell": {"a": 7.149, "b": 7.787, "c": 10.96}, "sites": [["Rb", "4e", 0, 0.25, 0.5633], ["Cu", "4c", 0.25, 0.25, 0.25], ["In", "4a", 0, 0, 0], ["F", "4e", 0, 0.25, 0.2993], ["F", "4e", 0, 0.25, 0.9259], ["F", "16j", 0.2157, 0.061, 0.1169]], "relaxed_in": "r²SCAN+U (U = 3 eV on Cu)", "starting_structure": "a calculated one from the Alexandria database"}, "values": {"sites": {"Rb": {"Vzz_1e21_V_per_m2": -1.0, "asymmetry": 0.95, "isotope": "87Rb", "quadrupole_coupling_size_MHz": 3.21, "highest_NQR_line_MHz": 1.83}, "Cu": {"Vzz_1e21_V_per_m2": 28.5, "asymmetry": 0.01, "Vzz_axis": "towards a neighbouring F", "isotope": "63Cu", "quadrupole_coupling_size_MHz": 152, "highest_NQR_line_MHz": 75.9}, "In": {"Vzz_1e21_V_per_m2": -6.24, "asymmetry": 0.97, "isotope": "115In", "quadrupole_coupling_size_MHz": 117, "highest_NQR_line_MHz": 17.9}, "F1": {"Vzz_1e21_V_per_m2": 13.4, "asymmetry": 0.35}, "F2": {"Vzz_1e21_V_per_m2": 8.86, "asymmetry": 0.37}, "F3": {"Vzz_1e21_V_per_m2": 8.28, "asymmetry": 0.47}}}, "ground_state": {"method": "r²SCAN+U", "program": "dft", "energy_above_hull_meV_per_atom": 30, "magnetic_order": "antiferromagnetic"}, "notes_on_the_results": {"notes": ["Among the atoms of Cu, Vzz lies along 2 different directions.", "By Löwdin's projections, Cu's d orbitals hold 9.13 electrons, and dxy + dx²−y² − (dxz + dyz)/2 − dz² is +0.82, with z along the axis of Vzz. These counts move charge from anions to cations, so they compare only between sites with like neighbours, and to about 0.03 electron. A positive imbalance makes Vzz more positive, but uneven p orbitals, which aren't counted, often outweigh it.", "Where the asymmetry is near 1, Vzz's sign and axis say little.", "The remaining notes are on the crystal's structure and ground state.", "The electrons with a U may settle in several states, and this is the lowest that a search found in this cell."]}, "run_times": {"this_property": ["r²SCAN+U single point with electric field gradients (18 atoms, 128 k-points, spin-polarised): 31 s on 16 vCPUs (Intel Xeon).", "r²SCAN+U single point (18 atoms, 128 k-points, spin-polarised): 51 s on 16 vCPUs (Intel Xeon).", "Together these used 22 vCPU-minutes."]}}